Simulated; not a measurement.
{"formula": "NaLiNpF6", "space_group": "P-31c", "property": "relaxed structure and formation energy", "method": {"name": "r²SCAN", "program": "dft", "known_error": "On compounds of Pa to Cm in our tests, with or without rVV10, it missed over 50 measured formation enthalpies by 0.07 to 0.08 eV per atom and 147 volumes by 2.2% on average."}, "notes": ["A learned potential took the relaxation's first steps, and DFT finished it. No distortion of lower symmetry was looked for, except any that an order of spins or orbitals brings, so the crystal may be unstable against one.", "The hull is built from a list of measured and predicted phases of these elements, in the same method. Most of those were relaxed by a learned potential and then loosely by DFT, which in a few left the potential's cell as it was.", "In our tests the cohesive energies of Th to Cm missed by up to 1 eV per atom.", "The formation energy is relative to bcc Na, bcc Li, α-Np and F₂ molecules.", "Our list of phases has no other structure of this formula, so none was compared.", "A partly filled 5f shell has several states in r²SCAN, and a calculation can end in one that is up to 0.1 eV per atom above the lowest, with another gap and another ranking of the magnetic orders.", "The moments on neptunium are the spins alone, without the orbital moment, which opposes the spin and is usually as large or larger. The real moments on neptunium, and their order, may be quite different, or they may vanish.", "Neptunium has no stable isotope, so this crystal is radioactive.", "r²SCAN can choose the wrong magnetic order, or give one to a crystal that really has none."], "values": {"formation_energy_eV_per_atom": -3.563, "energy_above_hull_meV_per_atom": 65, "cohesive_energy_eV_per_atom": 4.93, "band_gap_eV": 2.01, "gap_is_direct": true, "least_direct_gap_eV": 2.01, "density_g_per_cm3": 5.05, "volume_Å3_per_atom": 13.91, "magnetic_order": "antiferromagnetic", "kind_of_order_is_decided_in_this_method": true, "net_moment_μB_per_formula_unit": 0.0, "dimensions_of_bonding": 3, "is_polar": false, "nearest_neighbours_Å": {"Li–F": 2.04, "Np–F": 2.17, "Na–F": 2.31}, "neighbours": {"Na": "6 F at 2.31 Å [NaF₆ octahedron]", "Li": "6 F at 2.04 Å [LiF₆ octahedron, angles 85 to 93°]", "Np": "6 F at 2.17 Å [NpF₆ octahedron, angles 79 to 96°]", "F": "1 Li at 2.04 Å, 1 Np at 2.17 Å and 1 Na at 2.31 Å"}, "shortest_distances_of_other_pairs_Å": {"Li–Np": 3.18, "Na–Li": 3.97, "Na–Np": 3.97}, "lowest_mixture_of_other_formulas": [{"formula": "Li2NpF6", "space_group": "P-31m", "share_of_atoms": 0.5, "formation_energy_eV_per_atom": -3.652, "structure_is_from": "OQMD"}, {"formula": "Na2NpF6", "space_group": "Immm", "share_of_atoms": 0.5, "formation_energy_eV_per_atom": -3.605, "structure_is_from": "our own calculations"}], "energy_above_that_mixture_meV_per_atom": 65}, "structure": {"cell": {"a": 5.501, "c": 9.553}, "sites": [["Na", "2b", 0, 0, 0], ["Li", "2c", "1/3", "2/3", 0.25], ["Np", "2d", "2/3", "1/3", 0.25], ["F", "12i", 0.0186, 0.3586, 0.134]], "relaxed_in": "r²SCAN", "before_relaxation": {"source": "a calculated one from the Alexandria database", "space_group": "P-31c", "cell": {"a": 5.579, "c": 9.859}, "sites": [["Na", "2b", 0, 0, 0], ["Li", "2c", "1/3", "2/3", 0.25], ["Np", "2d", "2/3", "1/3", 0.25], ["F", "12i", 0.0112, 0.3563, 0.1359]]}}, "notes_on_the_results": {"notes": ["Through its 6 F, Na shares corners with 6 Li and 6 Np. Through its 6 F, Li shares edges with 3 Np, and corners with 6 Na. Through its 6 F, Np shares edges with 3 Li, and corners with 6 Na.", "The band gap is direct, at L. The valence bands are as high at a point near k = (0.33, 0.33, 0.33), to within 0.01 eV. r²SCAN puts the filled 5f levels of neptunium too high and the empty ones too low, so the real gap may be much wider than r²SCAN's, as it was by 1.5 to 2 eV in our tests of three dioxides. Here k is in the reciprocal axes of the conventional cell.", "Its bands and formation energy have no values with spin–orbit coupling, since the further runs for that didn't find the crystal's gap again, even without the coupling. In r²SCAN their gaps are 1.87 eV with it and none without it, on their own k-mesh."]}, "run_times": {"relaxation_and_ground_state": ["The learned potential PET-OMat, first guess at the structure, which DFT may not use (18 atoms): 12 s on 4 vCPUs (AMD EPYC).", "r²SCAN single point, 7 runs (18 atoms): from 14 s (75 k-points, light settings) to 1.9 min (75 k-points, spin-polarised, light settings) on 4 vCPUs (Intel Xeon), summing to 6.0 min.", "r²SCAN single point, 10 runs (spin-polarised): from 26 s (18 atoms, 75 k-points, light settings) to 1.9 min (36 atoms, 48 k-points, light settings) on 16 vCPUs (Intel Xeon), summing to 7.4 min.", "r²SCAN relaxation, 5 runs (18 atoms, spin-polarised): from 80 s (48 k-points, 5 steps) to 3.6 min (486 k-points, 5 steps) on 16 vCPUs (Intel Xeon), summing to 11 min.", "r²SCAN single point with band energies, 3 runs (18 atoms, 486 k-points, spin-polarised): from 89 s to 1.8 min (both of those: bands at 53 k-points) on 16 vCPUs (Intel Xeon), summing to 5.0 min.", "r²SCAN single point with band energies (18 atoms, 32 k-points, bands at 11 k-points, spin-polarised): 77 s on 4 vCPUs (Intel Xeon).", "r²SCAN+SOC single point with band energies, 2 runs (18 atoms, 32 k-points): 30 s (bands at 11 k-points) and 6.8 min (with a search for the band edges over many further k-points) on 16 vCPUs.", "Together these used 8.6 vCPU-hours."]}}